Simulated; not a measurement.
{"formula": "Sb(SeO3)F", "space_group": "P2_1/m", "property": "phonon spectrum", "method": {"name": "harmonic phonons by finite displacements in r²SCAN+rVV10", "program": "Our DFT code for the forces and phonopy 4.13 for the interpolation, with our own scripts for the force constants and sums", "known_error": "In our tests of r²SCAN, 11 of 136 crystals with a measured structure had an imaginary mode, and in 7 crystals whose lowest mode was at 20i to 73i cm⁻¹, VASP's lay within 9 cm⁻¹ of it."}, "notes": ["The force constants are from frozen waves at 8 distinct wavevectors, on a superlattice that is at least 8 Å across.", "The LO–TO splitting is from Born charges and ε∞ found by perturbation theory in our DFT code with r²SCAN.", "The optical frequencies at Γ are without the shift of the longitudinal modes.", "The zone's boundary is listed only where a wave doubles the cell.", "The dispersion's lines are in the reciprocal axes of the conventional cell, and run from Γ up to the wave that doubles the primitive cell. A point with * is interpolated, which is least sure for the lowest branches, and can make a real mode imaginary. At ζ = 0 the longitudinal modes have their shift for that direction. On a superlattice under 10 Å across, a low mode with * can be off by half or more, as one was in our test of HfVGe.", "A negative frequency is an imaginary one.", "Wavevectors q are in the reciprocal axes of the conventional cell.", "The values leave out spin–orbit coupling.", "The remaining notes are on the crystal's structure and ground state.", "The gap in r²SCAN+rVV10 is typically 20 to 30% too narrow, by our tests."], "caution": "Some of these results are doubtful; see the notes after them.", "values": {"has_imaginary_modes": true, "most_imaginary_frequency_cm-1": -67, "most_imaginary_at": "q = (1/2, 0, 1/2)", "highest_frequency_cm-1": 860, "optical_frequencies_at_gamma_cm-1": [-33, -24, 50, 64, 78, 110, 117, 118, 129, 162, 167, 170, 173, 201, 228, 231, 234, 261, 269, 285, 351, 437, 438, 444, 452, 497, 501, 654, 654, 669, 702, 846, 851], "highest_longitudinal_frequency_at_gamma_cm-1": 860, "frequencies_at_zone_boundary_cm-1": {"q = (1/2, 0, 1/2)": [-67, 16, 42, 45, 52, 59, 73, 96, 119, 128, 139, 157, 158, 158, 182, 182, 201, 220, 223, 253, 258, 269, 293, 350, 427, 440, 502, 514, 522, 547, 656, 658, 664, 737, 838, 848], "q = (0, 0, 1/2)": [-58, 43, 45, 47, 49, 53, 62, 92, 94, 102, 130, 152, 158, 171, 182, 184, 189, 209, 239, 259, 260, 282, 291, 351, 419, 441, 456, 462, 500, 502, 659, 660, 665, 794, 852, 858], "q = (1/2, 0, 0)": [-43, -17, 2, 21, 54, 73, 75, 105, 123, 129, 129, 134, 146, 149, 176, 182, 198, 226, 229, 246, 261, 282, 286, 351, 436, 441, 498, 509, 524, 535, 652, 658, 667, 720, 836, 851], "q = (1/2, 1/2, 1/2)": [-24, -24, 55, 55, 77, 77, 103, 103, 127, 127, 146, 146, 176, 176, 191, 191, 232, 232, 236, 236, 264, 264, 327, 327, 435, 435, 509, 509, 528, 528, 660, 660, 767, 767, 824, 824], "q = (0, 1/2, 0)": [-21, -21, 35, 35, 72, 72, 93, 93, 113, 113, 144, 144, 176, 176, 188, 188, 237, 237, 244, 244, 267, 267, 329, 329, 442, 442, 450, 450, 500, 500, 656, 656, 790, 790, 840, 840], "q = (0, 1/2, 1/2)": [8, 8, 42, 42, 73, 73, 86, 86, 117, 117, 140, 140, 180, 180, 196, 196, 220, 220, 249, 249, 268, 268, 332, 332, 429, 429, 455, 455, 502, 502, 663, 663, 790, 790, 834, 834], "q = (1/2, 1/2, 0)": [44, 44, 54, 54, 82, 82, 107, 107, 130, 130, 139, 139, 170, 170, 176, 176, 229, 229, 244, 244, 267, 267, 327, 327, 444, 444, 505, 505, 524, 524, 661, 661, 762, 762, 825, 825]}, "dispersion_cm-1": {"(ζ, 0, 0)": {"ζ = 0": [-33, -24, 0, 0, 0, 50, 64, 78, 110, 118, 122, 129, 162, 167, 170, 173, 201, 228, 232, 237, 261, 269, 285, 351, 437, 444, 446, 497, 501, 530, 654, 654, 669, 723, 847, 851], "ζ = 1/4*": [-39, -21, -7, 22, 38, 50, 71, 105, 111, 116, 130, 133, 154, 161, 169, 178, 200, 227, 231, 242, 261, 276, 286, 351, 438, 443, 475, 503, 507, 536, 653, 655, 668, 721, 841, 851], "ζ = 1/2": [-43, -17, 2, 21, 54, 73, 75, 105, 123, 129, 129, 134, 146, 149, 176, 182, 198, 226, 229, 246, 261, 282, 286, 351, 436, 441, 498, 509, 524, 535, 652, 658, 667, 720, 836, 851]}, "(0, ζ, 0)": {"ζ = 0": [-30, -24, 0, 0, 0, 50, 64, 78, 110, 117, 118, 159, 167, 170, 173, 201, 228, 231, 234, 259, 269, 281, 310, 351, 437, 438, 444, 452, 497, 501, 654, 669, 702, 818, 846, 851], "ζ = 1/4*": [-26, -14, -5, 58, 58, 61, 65, 85, 109, 113, 131, 155, 171, 172, 175, 196, 227, 237, 250, 252, 256, 293, 305, 345, 440, 440, 446, 451, 498, 501, 654, 663, 732, 819, 843, 845], "ζ = 1/2": [-21, -21, 35, 35, 72, 72, 93, 93, 113, 113, 144, 144, 176, 176, 188, 188, 237, 237, 244, 244, 267, 267, 329, 329, 442, 442, 450, 450, 500, 500, 656, 656, 790, 790, 840, 840]}, "(0, 0, ζ)": {"ζ = 0": [-33, -24, 0, 0, 0, 50, 64, 78, 110, 118, 122, 129, 162, 167, 173, 173, 201, 228, 234, 261, 269, 284, 285, 351, 437, 442, 444, 467, 497, 505, 654, 654, 669, 796, 851, 859], "ζ = 1/4*": [-51, 21, 30, 39, 40, 50, 60, 84, 103, 113, 120, 143, 163, 169, 172, 176, 208, 213, 235, 261, 264, 284, 288, 351, 426, 441, 452, 465, 499, 503, 656, 657, 667, 795, 851, 858], "ζ = 1/2": [-58, 43, 45, 47, 49, 53, 62, 92, 94, 102, 130, 152, 158, 171, 182, 184, 189, 209, 239, 259, 260, 282, 291, 351, 419, 441, 456, 462, 500, 502, 659, 660, 665, 794, 852, 858]}}, "density_of_states": {"bin_width_cm-1": 50, "percent_of_modes": [7, 11, 12, 11, 10, 8, 4, 0, 6, 4, 7, 0, 0, 7, 2, 2, 5, 1], "percent_imaginary": 3.2}, "mean_frequency_cm-1": null, "zero_point_energy_meV_per_atom": null, "vibrational_entropy_J_per_K_mol_atoms": null, "isochoric_heat_capacity_J_per_K_mol_atoms": null}, "structure": {"cell": {"a": 4.439, "b": 6.844, "c": 6.535, "beta": 100.81}, "sites": [["Sb", "2e", 0.152, 0.25, 0.3465], ["Se", "2e", 0.8163, 0.25, 0.8412], ["O", "2e", 0.1451, 0.25, 0.0339], ["O", "4f", 0.0944, 0.5665, 0.3112], ["F", "2e", 0.7015, 0.25, 0.2707]], "relaxed_in": "r²SCAN+rVV10", "starting_structure": "a calculated one, made by putting other elements into a structure from the Materials Project or the Crystallography Open Database and relaxing it with the learned potential PET-OMat"}, "ground_state": {"method": "r²SCAN+rVV10", "program": "our DFT code", "energy_above_hull_meV_per_atom": 45, "magnetic_order": "none"}, "notes_on_the_results": {"notes": ["There are imaginary modes at 6 of the 8 wavevectors that were calculated. The lowest calculated mode is 67i cm⁻¹ at q = (1/2, 0, 1/2). It has 62% of its kinetic energy on O and 24% on F. So the crystal would distort at 0 K, unless zero-point motion prevents it. Heat can make such a structure stable, which harmonic phonons can't show.", "The sums over the modes don't count as values, since they need every mode to be real. With every imaginary mode, which is 3.2% of all, taken as a real one of the same size, the sums over the zone give a mean frequency of 309 cm⁻¹, a zero-point energy of 57.5 meV per atom, and at 298 K an entropy of 27.7 and a heat capacity of 19.9 J/(K·mol of atoms). The lowest gap in the spectrum runs from 351 to 419 cm⁻¹."]}, "run_times": {"this_property": ["Our DFT code, r²SCAN+rVV10 single point, 23 runs (12 atoms, 64 k-points): 10 to 17 s each on 4 vCPUs (AMD EPYC), summing to 5.0 min.", "Our DFT code, r²SCAN+rVV10 single point, 69 runs (24 atoms, 32 k-points): 8 to 16 s each on 16 vCPUs (AMD EPYC), summing to 12 min.", "Our DFT code, r²SCAN DFPT permittivity and Born charges with their ground state (12 atoms, 48 k-points, further k-points of its own for the field's response): 18 s on 16 vCPUs (AMD EPYC).", "phonopy, phonon spectrum and thermal properties from given force constants (12 atoms): 3 s on 4 vCPUs (AMD EPYC).", "phonopy, phonon density of states from given force constants (12 atoms): 2 s on 4 vCPUs (AMD EPYC).", "phonopy, phonon dispersion from given force constants (12 atoms): 1 s on 4 vCPUs (AMD EPYC).", "Together these used 3.7 vCPU-hours."]}}